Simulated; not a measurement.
{"formula": "NbGe2", "space_group": "P6_222", "property": "dilute substitutional solute", "of": {"solute": "B", "on_the_site_of": "Ge"}, "method": {"name": "r²SCAN supercell, relaxed in a fixed cell and corrected for its strain", "program": "dft", "known_error": "In pure non-magnetic metals, plain r²SCAN missed 22 measured heats of solution by 0.13 eV on average and up to 0.5, 32 changes of volume by 0.6 Å³ and up to 3.8, with transition metals' the worst, and 18 bindings with a vacancy by 0.07 eV and up to 0.2, and all three heats at saturation were 0.3 to 0.7 eV too high; no compound was checked."}, "notes": ["One atom of B took the place of one of Ge in a supercell of 72 atoms that repeats every 10.0 Å, and the atoms were relaxed in the fixed cell."], "values": {"replaces": "Ge", "heat_of_solution_from_its_element_eV": 1.52, "chemical_potential_of_the_replaced_atom_for_that_heat_from_its_element_eV": -0.07, "heat_of_solution_at_saturation_eV": 2.35, "change_of_volume_Å3_per_solute_atom": -7.9}, "structure": {"cell": {"a": 4.979, "c": 6.776}, "sites": [["Nb", "3c", 0.5, 0, 0], ["Ge", "6i", 0.1633, 0.3266, 0]], "relaxed_in": "r²SCAN", "starting_structure": "a calculated one from the Materials Project"}, "ground_state": {"method": "r²SCAN", "program": "dft", "energy_above_hull_meV_per_atom": 0, "magnetic_order": "none"}, "notes_on_the_results": {"notes": ["Its heat of solution on Ge is 1.52 eV, counted from α-rhombohedral B (space group R-3m). That is for the growth of the host that favours the solute most, with a chemical potential, counted from the element at 0 K, of −0.07 eV for Ge, in equilibrium with solid Nb₅Ge₃ from Alexandria. At saturation the heat on Ge is 2.35 eV, with chemical potentials, counted from the elements at 0 K, of −0.76 eV for B and 0.00 eV for Ge, in equilibrium with elemental Ge and solid Nb₅Ge₃B from the Materials Project. The higher the heat at saturation, the less dissolves there. The other elements' sites weren't calculated, and may be cheaper.", "Relaxing moves the nearest atoms: 5 Ge by 0.05 to 0.17 Å inwards; 5 Nb by 0.07 Å inwards on average. The B ends 0.15 Å off the site, and as nearest neighbours has 5 Nb at 2.54 to 2.92 Å and 5 Ge at 2.54 to 2.90 Å. By the cell's stress and the host's bulk modulus, each atom of B would shrink the crystal by 7.9 Å³, or 49% of a mean atom's volume. For the fixed cell's strain, 0.02 eV has been taken off its energy there. This state has no moments, and no run started with one on the solute.", "No site between the atoms was calculated, and B usually prefers one in a metal. The cell was relaxed again after the B had been pushed 0.3 Å off its place, so that no symmetry could hold it. That gained no more than 0.02 eV. A lower form may still have been missed. Zero-point motion and the entropy of vibrations are left out."]}, "run_times": {"this_property": ["Choice of a supercell: 3 s on 16 vCPUs (AMD EPYC).", "r²SCAN single point, 3 runs (9 atoms, 1,440 k-points): 25 to 30 s each on 4 vCPUs (AMD EPYC), summing to 81 s.", "r²SCAN single point, 2 runs (72 atoms): 2.0 min (18 k-points, spin-polarised) and 4.0 min (180 k-points) on 16 vCPUs (AMD EPYC).", "r²SCAN relaxation in a fixed cell, 3 runs (72 atoms, 18 k-points): from 54 s (4 steps) to 1.8 min (6 steps) on 16 vCPUs (AMD EPYC), summing to 3.9 min.", "Together these used 2.7 vCPU-hours.", "Its runs, timed or not, include those on the perfect crystal, but not any shared ones behind its elements' energies and its competing phases."]}}